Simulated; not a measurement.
{"formula": "MgAl2O4", "space_group": "Pnma", "property": "point defect", "of": {"defect": "Sc on Mg's site"}, "method": {"name": "r²SCAN supercell at one k-point, searched from several starting structures in PBEsol, corrected for its size, and set against HSE06's band edges", "program": "VASP 6.6.1, with our DFT code for the band edges and the permittivity, and pydefect 0.10.1 for the correction", "known_error": "Twenty donors' levels were 0.15 eV from measured ones on average, but the seven deeper than 0.1 eV were 0.4 off and the worst 1.4; formation energies were 0.5 eV off for Schottky and Frenkel pairs, nearly all in halides, and a like calculation of neutral oxygen vacancies was 0.8 eV off."}, "notes": ["Charges from +1 to −1 were calculated, in a supercell of 112 atoms whose images lie 10.3 Å apart. There, at one mean-value k-point, away from Γ, VASP relaxed twelve defect structures with PBEsol, and then, with r²SCAN, the best at each charge that the defect held. A relaxation stops, often at its first step in the second functional, once it is predicted to gain under 4 meV more in the first or 8 meV in the second, and that gain is counted. One that runs out of steps may have up to 50 meV left. The size correction (after Kumagai and Oba) uses a static permittivity of 12 to 20 by axis.", "Each charge's spin was chosen at a k-point that splits degenerate levels, and in PBEsol unless another came close there, so a higher one may be the true one. Only the nearest neighbours are listed, so longer bonds may be left out.", "The remaining notes are on the crystal's structure and ground state.", "The measured crystal that matches it was made under high pressure, and may be only metastable at normal pressure.", "A real form can lie above another if it is made at high pressure or temperature. DFT can also misrank two forms, as r²SCAN puts rutile above anatase, and hcp Co above bcc.", "The gap in r²SCAN is typically 20 to 30% too narrow, by our tests."], "caution": "Some of these results are doubtful; see the notes after them.", "structure": {"cell": {"a": 8.661, "b": 2.784, "c": 9.932}, "sites": [["Mg", "4c", 0.2451, 0.25, 0.1524], ["Al", "4c", 0.0585, 0.25, 0.3834], ["Al", "4c", 0.0868, 0.25, 0.8967], ["O", "4c", 0.0883, 0.25, 0.5706], ["O", "4c", 0.2992, 0.25, 0.8315], ["O", "4c", 0.3799, 0.25, 0.5292], ["O", "4c", 0.4638, 0.25, 0.2838]], "relaxed_in": "r²SCAN", "starting_structure": "a measured one from the Crystallography Open Database"}, "values": {"stable_charges": null, "transition_levels": null, "formation_energy_with_fermi_level_at_valence_band_top_eV": null, "formation_energy_with_fermi_level_in_mid_gap_eV": null}, "ground_state": {"method": "r²SCAN", "program": "our DFT code", "energy_above_hull_meV_per_atom": 90, "magnetic_order": "none"}, "notes_on_the_results": {"notes": ["The band edges are HSE06's, by our DFT code, 7.1 eV apart. Aligned by the mean electrostatic potential, HSE06's valence-band top lies 0.88 eV below r²SCAN's, and its conduction-band bottom 0.03 eV above r²SCAN's, whose gap is 6.23 eV with the supercell's settings. Unless it is said below, a deep level stays put while those edges move, so its depth changes by that edge's shift.", "The defect's levels aren't settled, since at a charge of −1 a run didn't finish or didn't settle.", "The study goes on without counting those runs of the defect, so none of the numbers below is settled. As the Fermi level rises through the gap, the defect's charge goes from +1 to 0. (+1/0) lies 5.85 eV above the valence-band top and 1.29 eV below the conduction-band bottom. A missing state could only deepen the donor level.", "At a charge of +1, it has 8 O at 2.15 to 2.39 Å, where Mg had 8 O at 2.15 to 2.52 Å. At a charge of 0, with one unpaired electron and 91% of the atoms' spin on one Sc, it has 8 O at 2.25 to 2.38 Å and 1 Al at 2.74 Å, where Mg had 8 O at 2.15 to 2.52 Å and 1 Al at 2.81 Å.", "Formation energy, not settled: −0.72 eV with the Fermi level in mid-gap (−4.29 eV at the valence-band top and 1.56 eV at the conduction-band bottom), under the conditions of growth that favour the defect most, with chemical potentials, counted from the elements at 0 K, of −1.51 eV for Sc and −0.52 eV for Mg, in equilibrium with solid MgO from the Materials Project, solid Mg₃Al₁₄O₂₄ from the Materials Project, solid ScAl₃ from the Materials Project and solid Sc₃AlO₆ from Alexandria. Where the energy is below zero, the defect would form until it had moved the Fermi level. These energies put the crystal 49 meV per atom above its competing phases of other formulas, so it is taken as level with them, which narrows the chemical potentials' range or fixes them.", "At a charge of 0 the defect can capture a hole from the valence-band top, which frees 5.85 eV. Its luminescence isn't settled, since its levels aren't, so these numbers are only for information. The atoms then move, by 1.4 amu^½ Å in mass-weighted distance, and give 1.29 eV to phonons, so the emission peaks at 4.56 eV. Of that relaxation, 0.50 eV is the correction for the cell's size, mostly for the ions' polarisation beyond it. The motion and its forces are only those within the cell. By the forces that set off that motion, the phonons' mean energy is 81 meV, and so the Huang–Rhys factor is 16. That makes the band 0.76 eV wide at half its height in the cold, and 0.79 eV at 300 K. The two states' parabolas cross 4.0 eV up, which is the classical barrier to capture without light. Any error in HSE06's gap passes into these energies.", "At a charge of −1 at least one starting structure didn't settle, or rearranged the whole cell, and is left out. Where Sc has a partly filled d or f shell, its levels are less sure, since r²SCAN misplaces such a shell. At a charge of −1 a state with two unpaired electrons lay lowest in PBEsol, but had some of its charge in a band. So the one that was kept, with no unpaired electrons, may be an excited state, and that charge more stable than it seems.", "The remaining notes are on the crystal's structure and ground state.", "The crystal lies 90 meV per atom above another structure of this formula, a measured one (COD 9005807) in space group Fd-3m."]}, "run_times": {"this_property": ["Our DFT code, r²SCAN single point (28 atoms, 40 k-points): 9 s on 4 vCPUs (AMD EPYC).", "Our DFT code, HSE06 single point (28 atoms, 24 k-points): 32 s on 16 vCPUs (AMD EPYC).", "Our DFT code, r²SCAN single point with band energies (28 atoms, 108 k-points, bands at 4 k-points): 39 s on 4 vCPUs (Intel Xeon).", "Our DFT code, r²SCAN DFPT Γ-point phonons, permittivity and Born charges with their ground state (28 atoms, 40 k-points, further k-points of its own for the field's response): 45 s on 16 vCPUs (AMD EPYC).", "pydefect, finite-size charge corrections, 13 runs: 2 to 3 s each on 4 vCPUs, summing to 29 s.", "Its runs, timed or not, include those on the perfect crystal, and any on an element, but not those behind its hull of competing phases."]}}